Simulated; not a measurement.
{"formula": "CuIn2AsTe2", "space_group": "I-4m2", "property": "lattice thermal conductivity", "of": {"temperature_K": 600}, "method": {"name": "the phonons' Boltzmann equation with three-phonon, four-phonon and isotope scattering, and wave-like tunnelling between branches, on forces from r²SCAN+rVV10", "program": "The DFT code, phono3py 4.13 and FourPhonon 1.3, with our own scripts for the force constants", "known_error": "In our test of r²SCAN near 300 K on 44 crystals that are bonded in three dimensions, it lay typically 13% above single crystals' measured values and 50% above polycrystals', and one in ten was off by a factor of 2."}, "notes": ["The crystal is taken as perfectly ordered, and any mixing of its elements on one kind of site, as in a solid solution, would usually lower the conductivity, and greatly if their masses differ widely.", "The conductivity is a mean over directions, for the perfect lattice as it is at 0 K, whether or not that survives to this temperature.", "The force constants were fitted to the forces in 156 randomly displaced supercells, without the long-range forces of Born charges, for which the crystal's gap in r²SCAN+rVV10 is too narrow.", "The strongest bonds set the cubic forces' share, which says little of a loosely held atom.", "The carriers' medians are weighted by the heat that each mode carries, and that of the free path needn't be the product of the other two. These medians follow whichever modes still carry the heat, so more scattering can raise them.", "Branches are counted from the lowest at each wavevector.", "The phonons' mesh has 1,734 wavevectors, and a listed mode's share of the heat is that of all its equivalent wavevectors together. The modes nearest Γ also stand for the longer waves that the mesh misses, so their shares, and those of the lowest frequencies, depend on the mesh. The four-phonon rates are sampled at random, so the lifetime and share of a mode that is scattered mostly that way can be far off.", "Tunnelling between branches is in the conductivity, and is left out of the shares of the heat and of the medians.", "The grains' walls are taken to scatter every phonon. The values by axis within one grain have the bulk crystal's tunnelling.", "Wavevectors q are in the reciprocal axes of the conventional cell.", "The values leave out spin–orbit coupling.", "The remaining notes are on the crystal's structure and ground state.", "r²SCAN+rVV10 puts Cu's and Ag's filled d levels too high, so such a compound's gap is typically 0.6 to 1.1 eV too narrow, and can close.", "With spin–orbit coupling a gap in r²SCAN+rVV10 is usually too narrow, so it needn't be nearer the real one than the gap without."], "structure": {"cell": {"a": 4.356, "c": 18.507}, "sites": [["Cu", "2a", 0, 0, 0], ["In", "4e", 0, 0, 0.3309], ["As", "2c", 0, 0.5, 0.25], ["Te", "4f", 0, 0.5, 0.5735]], "relaxed_in": "r²SCAN+rVV10", "starting_structure": "a calculated one, made by putting other elements into a structure from the Materials Project or the Crystallography Open Database and relaxing it with the learned potential PET-OMat"}, "values": {"conductivity_W_per_m_K": 3.8, "conductivity_by_axis_W_per_m_K": {"a": 4.2, "b": 4.2, "c": 2.9}, "isotopically_pure_conductivity_W_per_m_K": 3.8, "conductivity_in_100_nm_grains_W_per_m_K": 2.3, "conductivity_by_axis_within_one_100_nm_grain_W_per_m_K": {"a": 2.6, "b": 2.6, "c": 1.6}, "frequency_below_which_heat_is_carried_in_100_nm_grains_cm-1": {"50%": 45, "90%": 87}, "percent_of_heat_by_the_lowest_three_branches_in_100_nm_grains": 55, "lattice_thermal_diffusivity_mm2_per_s": 2.7, "isochoric_heat_capacity_MJ_per_m3_K": 1.4, "heat_carriers": {"median_free_path_nm": 58, "median_speed_km_per_s": 1.9, "median_lifetime_ps": 28, "percent_of_heat_capacity_that_carries_half_the_heat": 1.0}, "frequency_below_which_heat_is_carried_cm-1": {"50%": 31, "90%": 74}, "percent_of_heat_by_frequency_cm-1": {"0 to 10": 2, "10 to 20": 25, "20 to 30": 21, "30 to 40": 13, "40 to 50": 11, "50 to 60": 9, "60 to 70": 4, "70 to 80": 5, "80 to 90": 3, "90 to 100": 2, "over 100": 4}, "percent_of_heat_by_branch": {"1": 26, "2": 24, "3": 20, "4": 6, "5": 5, "6": 4, "7 to 18": 15}, "modes_that_carry_the_most_heat": [{"branch": 3, "at": "q = (1/17, 0, 0)", "equivalent_wavevectors": 4, "frequency_cm-1": 18, "speed_km_per_s": 3.9, "lifetime_ps": 130, "percent_of_heat": 4.7}, {"branch": 2, "at": "q = (1/17, 0, 0)", "equivalent_wavevectors": 4, "frequency_cm-1": 10, "speed_km_per_s": 2.3, "lifetime_ps": 250, "percent_of_heat": 3.0}, {"branch": 3, "at": "q = (1/17, 0, 1/3)", "equivalent_wavevectors": 8, "frequency_cm-1": 30, "speed_km_per_s": 3.9, "lifetime_ps": 33, "percent_of_heat": 2.6}, {"branch": 3, "at": "q = (1/17, 1/17, 0)", "equivalent_wavevectors": 4, "frequency_cm-1": 23, "speed_km_per_s": 3.5, "lifetime_ps": 84, "percent_of_heat": 2.2}, {"branch": 1, "at": "q = (2/17, 1/17, 1/3)", "equivalent_wavevectors": 16, "frequency_cm-1": 19, "speed_km_per_s": 1.9, "lifetime_ps": 83, "percent_of_heat": 2.1}, {"branch": 1, "at": "q = (1/17, 0, 0)", "equivalent_wavevectors": 4, "frequency_cm-1": 7, "speed_km_per_s": 1.5, "lifetime_ps": 390, "percent_of_heat": 2.1}, {"branch": 1, "at": "q = (1/17, 0, 1/3)", "equivalent_wavevectors": 8, "frequency_cm-1": 13, "speed_km_per_s": 1.8, "lifetime_ps": 130, "percent_of_heat": 2.0}, {"branch": 2, "at": "q = (1/17, 0, 1/3)", "equivalent_wavevectors": 8, "frequency_cm-1": 14, "speed_km_per_s": 1.9, "lifetime_ps": 100, "percent_of_heat": 1.9}], "heat_capacity_weighted_anharmonic_linewidth_percent_of_frequency": 3.6, "that_linewidth_without_four_phonon_scattering_percent": 1.9, "cubic_forces_at_classical_thermal_displacements_percent_of_harmonic": 29, "four_phonon_percent_of_heat_carrying_phonons_scattering": 28, "tunnelling_percent_of_conductivity": 3}, "ground_state": {"method": "r²SCAN+rVV10", "program": "dft", "energy_above_hull_meV_per_atom": 2, "magnetic_order": "none"}, "notes_on_the_results": {"notes": ["The conductivity would be 45% higher without four-phonon scattering, and 1% lower in the relaxation-time approximation.", "Our own correction for the longest sound waves, which phono3py's mesh samples poorly, gives 11% of the conductivity.", "Tunnelling isn't calculated again for the mean values without four-phonon scattering, with one isotope of each element and in grains, but is held at 0.12 W/(m K).", "By the fitted force constants, the lowest optical mode at Γ is 42 cm⁻¹, moving the atoms mostly perpendicular to c, with 39% of its kinetic energy on In, 25% on Te, 18% on Cu and 18% on As; and the lowest mode of the waves that double the cell, at the zone-boundary point q = (0, 0, 1), is 32 cm⁻¹, moving the atoms mostly perpendicular to c, with 42% of its kinetic energy on Te, 37% on In and 13% on Cu. Under 40 cm⁻¹ the fit can be off by tens of cm⁻¹, and can hide a weak instability.", "A separate calculation of its harmonic spectrum, by frozen waves, found no imaginary mode at its own wavevectors."]}, "run_times": {"this_property": ["Drawing of randomly displaced supercells: 1 s on 4 vCPUs (AMD EPYC).", "r²SCAN+rVV10 single point, 12 runs (30 atoms): from 3 s to 4 s (both of those: 3×3×3 k-mesh) on one H100 GPU, summing to 43 s.", "r²SCAN+rVV10 single point, 90 runs: from 9 s (18 atoms, 36 k-points) to 1.8 min (30 atoms, 36 k-points) on 16 vCPUs, summing to 31 min.", "r²SCAN+rVV10 single point, 58 runs: from 25 s (18 atoms, 36 k-points) to 6.1 min (30 atoms, 4×4×4 k-mesh) on 4 vCPUs, summing to 72 min.", "phono3py and FourPhonon, phonon Boltzmann transport with three-phonon scattering and randomly sampled four-phonon processes, after a fit of force constants to given forces (6 atoms, 1,734 three-phonon q-points): 3.1 min on 16 vCPUs (AMD EPYC).", "Together these used 14 vCPU-hours and 43 s of an H100."]}}